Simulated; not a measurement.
{"formula": "Na2UO2Se2", "space_group": "C2/m", "property": "lattice thermal conductivity", "of": {"temperature_K": 300}, "method": {"name": "the phonons' Boltzmann equation with three-phonon, four-phonon and isotope scattering, and wave-like tunnelling between branches, on forces from r²SCAN", "program": "The DFT code, phono3py 4.13 and FourPhonon 1.3, with our own scripts for the force constants", "known_error": "In our tests near 300 K, some in PBEsol, crystals that were too anharmonic for this method or had imaginary modes came out at 0.3 to 4 times the measured value."}, "notes": ["The crystal is taken as perfectly ordered, and any mixing of its elements on one kind of site, as in a solid solution, would usually lower the conductivity, and greatly if their masses differ widely.", "Wavevectors q are in the reciprocal axes of the conventional cell.", "The vibrations are calculated without spin–orbit coupling, which can shift them with such heavy atoms.", "The remaining notes are on the crystal's structure and ground state.", "The gap in r²SCAN is typically 20 to 30% too narrow, by our tests.", "With spin–orbit coupling a gap in r²SCAN is usually too narrow, so it needn't be nearer the real one than the gap without."], "caution": "Some of these results are doubtful; see the notes after them.", "structure": {"cell": {"a": 11.919, "b": 4.132, "c": 7.035, "beta": 122.43}, "sites": [["Na", "4i", 0.1955, 0, 0.7366], ["U", "2a", 0, 0, 0], ["O", "4i", 0.1715, 0, 0.0645], ["Se", "4i", 0.4368, 0, 0.6856]], "relaxed_in": "r²SCAN", "starting_structure": "a calculated one from the Alexandria database"}, "values": {"conductivity_W_per_m_K": null}, "ground_state": {"method": "r²SCAN", "program": "dft", "energy_above_hull_meV_per_atom": 32, "magnetic_order": "none"}, "notes_on_the_results": {"notes": ["The conductivity isn't settled, since at 300 K the calculated widths of its phonons are on average 9.8% of their frequencies, and we trust this perturbation theory only up to 8%. Without four-phonon scattering, whose calculated rates are unsure once they are so high, the mean width would be 6.5%. The fitted force constants give no imaginary phonon.", "The solution itself came to 1.26 W/(m K), as a mean over directions. That and the figures below may be far off, and count as no values. In our tests, crystals that were too anharmonic mostly came out at 0.4 to 0.9 times their measured conductivities, but CuI at 4 times. The force constants were fitted to the forces in 206 randomly displaced supercells, with Born charges found by perturbation theory with r²SCAN.", "By direction, the solution came to 1.06 W/(m K) along a, 1.94 along b and 0.97 along c, and its principal values are 0.73, 1.11 and 1.94. The lowest lies 20° from the normal to a and b.", "The heat capacity is 1.78 MJ/(m³ K). In displacements as large as classical thermal motion's, the cubic forces are 18% of the harmonic ones. The strongest bonds set that figure, which says little of a loosely held atom. Over all the modes, most of which carry little heat, the phonons' widths are on average 9.8% of their frequencies, and would be 6.5% without four-phonon scattering. Four-phonon collisions make 23% of the scattering of those that carry the heat.", "Half of the heat is carried by phonons below 35 cm⁻¹, and nine tenths below 163, in a spectrum that reaches 832 and whose widest gap runs from 290 to 691. Half is carried by free paths of over 11 nm, in modes that hold 1.6% of the heat capacity. Half is carried by phonons that are faster than 1.8 km/s, and half by those that live longer than 5.0 ps. These medians follow whichever modes still carry the heat, so more scattering can raise them. Those figures are of the mean over directions. In the worst one, half of the heat is carried by modes that hold 0.58% of the heat capacity, and the carriers' velocities have a median component that way of 1.0 km/s, and their lifetimes a median of 7.2 ps. In the best, those are 1.3%, 1.8 km/s and 4.3 ps.", "By frequency, in steps of 100 cm⁻¹ from zero, the shares of the heat are 88, 5, 1, 0, 0, 0, 0 and 5%, with 1% above 800. By branch, counted from the lowest at each wavevector, the first 6 carry 20, 30, 32, 4, 1 and 0%, and the other 15 together 12%.", "These are the 8 modes with the largest shares of the heat on this mesh of 1,530 wavevectors, each with its number of equivalent wavevectors, its frequency, speed and lifetime, and their joint share: branch 3 at q = (0, 1/17, 0), ×2, 18 cm⁻¹, 3.7 km/s, 33 ps, 2.3%; branch 3 at q = (1/5, 0, −1/9), ×2, 21 cm⁻¹, 3.3 km/s, 30 ps, 2.3%; branch 3 at q = (1/5, 1/17, −1/9), ×4, 22 cm⁻¹, 2.9 km/s, 23 ps, 2.1%; branch 3 at q = (1/5, 0, 0), ×2, 18 cm⁻¹, 2.6 km/s, 39 ps, 1.8%; branch 2 at q = (1/5, 1/17, −1/9), ×4, 17 cm⁻¹, 2.7 km/s, 21 ps, 1.7%; branch 2 at q = (1/5, 1/17, 0), ×4, 16 cm⁻¹, 1.9 km/s, 34 ps, 1.4%; branch 2 at q = (0, 0, 1/9), ×2, 10 cm⁻¹, 1.7 km/s, 66 ps, 1.3%; branch 2 at q = (0, 1/17, 1/9), ×4, 13 cm⁻¹, 1.7 km/s, 32 ps, 1.1%. The modes nearest Γ also stand for the longer waves that the mesh misses, so their shares, and those of the lowest frequencies, depend on the mesh. The four-phonon rates are sampled at random, so the lifetime and share of a mode that is scattered mostly that way can be far off.", "It would be 33% higher without four-phonon scattering, 1% higher with one isotope of each element, and 4% lower by relaxation times, which treat every collision as resisting the flow. Tunnelling between modes gives 11% of it, or 0.14 W/(m K), which is left out of the shares of the heat above. Our own correction for the longest sound waves, which phono3py's mesh samples poorly, gives 8% of the conductivity. In grains of 100 nm, whose walls scatter every phonon, it is 1.06 W/(m K), or 84% as much. That includes 0.14 W/(m K) of tunnelling, which was calculated again with the walls' scattering added to the modes' widths. Of the heat in those grains, tunnelling aside, half is carried below 38 cm⁻¹ and nine tenths below 179, and the lowest three branches carry 79%. With tunnelling, the conductivity within such a grain is 0.86 W/(m K) along a, 1.70 along b and 0.78 along c. Tunnelling isn't calculated again for the mean values without four-phonon scattering and with one isotope of each element, but is held at 0.14 W/(m K).", "By the fitted force constants, the lowest optical mode at Γ is 70 cm⁻¹, moving the atoms mostly along a, with 91% of its kinetic energy on Se; and the lowest mode of the waves that double the cell, at q = (1, 0, 1/2), is 11 cm⁻¹, moving the atoms mostly along b, with 50% of its kinetic energy on U and 37% on Se. Under 40 cm⁻¹ the fit can be off by tens of cm⁻¹, and can hide a weak instability. A mode can be low because its atoms are heavy, so these shares needn't show which atom is held most loosely.", "At 300 K its phonons are strongly damped. Heat then also shifts their frequencies, which is left out, and can change the value by a third or more.", "In its harmonic spectrum, by frozen waves, a mode at Γ or on the zone's boundary is too soft, beside the calculation's noise, to be sure of its frequency or that it's real."]}, "run_times": {"this_property": ["Drawing of randomly displaced supercells: 1 s on 4 vCPUs (AMD EPYC).", "r²SCAN single point, 174 runs: from 19 s (21 atoms, 12 k-points) to 70 s (35 atoms, 9 k-points) on 4 vCPUs (Intel Xeon), summing to 1.8 h.", "r²SCAN single point, 36 runs: from 6 s (28 atoms, 18 k-points) to 46 s (35 atoms, 32 k-points) on 16 vCPUs, summing to 10 min.", "r²SCAN DFPT permittivity and Born charges with their ground state (7 atoms, 192 k-points, 256-point k-mesh for the field's response in a reduced basis, 8×8×8 k-mesh for the sum of the electric susceptibility): 93 s on 16 vCPUs (AMD EPYC).", "phono3py and FourPhonon, phonon Boltzmann transport with three-phonon scattering and randomly sampled four-phonon processes, after a fit of force constants to given forces (7 atoms, 1,530 three-phonon q-points): 4.1 min on 16 vCPUs (AMD EPYC).", "Together these used 11 vCPU-hours."]}}